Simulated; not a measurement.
{"formula": "Ba2(OH)2IBr", "space_group": "P3m1", "property": "spin–orbit splittings at the band edges", "method": {"name": "r²SCAN with spin–orbit coupling", "program": "dft", "known_error": "In our tests on 11 semiconductors with no atom heavier than tellurium, r²SCAN's split-off energies were typically 5% under the measured ones (in Carrier and Wei, arXiv:cond-mat/0403409), while its gaps are usually too narrow, and its spin splittings have had only one test against measurement (Sakano et al., arXiv:1205.3005)."}, "notes": ["The bands, and so the gap, were made self-consistent with spin–orbit coupling, with no atom moved.", "The remaining notes are on the crystal's structure and ground state.", "The gap in r²SCAN is typically 20 to 30% too narrow, by our tests.", "With spin–orbit coupling a gap in r²SCAN is usually too narrow, so it needn't be nearer the real one than the gap without."], "values": {"r²SCAN_gap_without_the_coupling_eV": 4.22, "r²SCAN_gap_with_the_coupling_eV": 3.9, "valence_top_at": "A", "conduction_bottom_at": "Γ", "valence_spin_splitting_meV": 0, "valence_spin_splitting_coefficient_α_eV_Å": "under 0.05", "conduction_spin_splitting_meV": 0, "conduction_spin_splitting_coefficient_α_eV_Å": "under 0.05"}, "structure": {"cell": {"a": 4.507, "c": 11.448}, "sites": [["Ba", "1a", 0, 0, 0], ["Ba", "1b", "1/3", "2/3", 0.4772], ["O", "1c", "2/3", "1/3", 0.4219], ["O", "1c", "2/3", "1/3", 0.9444], ["H", "1c", "2/3", "1/3", 0.3374], ["H", "1c", "2/3", "1/3", 0.8599], ["I", "1a", 0, 0, 0.6893], ["Br", "1b", "1/3", "2/3", 0.1862]], "relaxed_in": "r²SCAN", "starting_structure": "a calculated one from the Open Quantum Materials Database"}, "ground_state": {"method": "r²SCAN", "program": "dft", "energy_above_hull_meV_per_atom": 29, "magnetic_order": "none"}, "notes_on_the_results": {"notes": ["Without the coupling, neither edge is a threefold level that lies clear of the other bands, so no split-off energy is given.", "Spins at the valence edge: the band's two branches lie within 1 meV of each other. Near A they have no splitting that is linear in k, or one with a coefficient under 0.05 eV Å.", "Spins at the conduction edge: the band's two branches lie within 1 meV of each other. Near Γ they have no splitting that is linear in k, or one with a coefficient under 0.05 eV Å. The fit gives about 0.013, which is too small to be resolved here."]}, "run_times": {"this_property": ["r²SCAN+SOC single point with band energies (8 atoms, 50 k-points, with a search for the band edges over many further k-points): 20 s on 16 vCPUs (Intel Xeon)."]}}